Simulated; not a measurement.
{"material": "amorphous SiO₂/largely crystalline HfO₂ with an oxide layer of 50% Ra and 50% Th", "family": "dipole layers between amorphous silica and largely crystalline hafnia", "design": {"dopant": "Ra", "codopant": "Th", "share": 50}, "added_cations_1e14_per_cm2": {"Ra": 3.63, "Th": 3.63}, "method": "Learned potentials made this structure. NEP89 quenched the two films, and PET-MAD relaxed them, and then, with every mass set to 25 u, melted the middle of the stack at 5000 K, held it at 3200 K for 4.5 ps, cooled it to 1400 K in 9 ps and then to 100 K, and relaxed it. r²SCAN at 500 eV (PAW, Γ point, dipole correction) then relaxed it for up to 12 steps, towards 0.12 eV/Å. Atoms tagged 0 stayed where the potentials put them, and those tagged 2 moved as one body. The undoped stacks' and crystalline oxides' values were calculated beforehand in the DFT code, with the same PAW files. A threshold shift is the vacuum step of a blank, which is the same stack with a layer of HfO₂, less this stack's.", "check_against_measurements": "This method missed its check: for six elements, differences between mean shifts were 0.32 V off, where 0.25 was allowed and predicting no change gives 0.44. That supports a large change's direction, and not its size. The other quantities are unchecked. No measured shift was compared for Ra. No measured shift was compared for Th.", "limits": "There is no silicon channel, gate metal or fixed charge, and the layer was put at the interface by hand. The potentials have no explicit long-range electrostatics. PET-MAD's energies favour large dipoles more than r²SCAN's do, so it probably exaggerates differences between layers. The slab's free faces can set its gap. The melt's height is fixed by an assumed volume for each oxide, which the added thickness mostly repeats.", "note": "This is one small glass. Its step scatters from glass to glass by 0.6 to 1.2 V, depending on the layer, so only the mean of many is a prediction. A state's shares are as the DFT code divides it among the atoms, and another division would give other shares.", "zero_of_the_shifts": "The blank only adds HfO₂ to HfO₂, which should shift nothing, yet its vacuum step lies 0.26 ± 0.05 V from that of the stack with no layer, for an unknown cause. So the zero of these shifts is unsure by about that much, and those from the blank were mostly more negative than the measured ones.", "threshold_shift_of_all_cells_V": {"mean": -0.759, "standard_error": 0.076, "cells": 128, "mean_from_the_stack_with_no_layer": -0.494}, "r2SCAN": {"vacuum_step_hafnia_less_silica_eV": 0.594, "slab_gap_eV": 3.46, "highest_filled_state_shares": {"Si": 0.0, "O": 0.96, "Hf": 0.04, "Ra": 0.0, "Th": 0.0}, "lowest_empty_state_shares": {"Si": 0.26, "O": 0.62, "Hf": 0.0, "Ra": 0.0, "Th": 0.12}, "threshold_shift_V": -1.835, "largest_force_left_eV_per_angstrom": 0.088, "dopants": {"Ra": {"effective_coordination_number": 7.32, "oxygen_bond_angstrom": 2.857, "share_of_its_oxygens_on_Si": 0.17, "share_of_its_oxygens_on_Hf": 0.88}, "Th": {"effective_coordination_number": 5.9, "oxygen_bond_angstrom": 2.335, "share_of_its_oxygens_on_Si": 0.27, "share_of_its_oxygens_on_Hf": 0.77}}, "Si_O_Si_bridges": 43, "oxygens_on_one_Si": 10, "O_O_bonds": 0}, "structure_from_the_learned_potentials": {"cell_angstrom": [10.5, 10.5, 30.0], "elements": "Si Si O O O O Si Si O Si Si Si O O Si O O O O O Si Si Si O Si Si O O Si Si O Si O O O O O Si Si O O O O O O O O O O O Si O Si O O O Si O O O Si O O O O O O O O Si Si O O O O O Hf Hf Hf O O O Hf O O O O O Hf O Hf O Hf O O O O Hf O O Hf O Hf Hf Hf O O Hf Hf O Hf O O O O O Hf O O O O O Hf Hf Hf O Hf O Hf O O O O O O Hf O O O O O Hf O Hf Ra O Ra Ra O O Ra Th O Th Th O O Th O O O O O O", "tags": "11101110100010000010101010011111000100001110011001001010010111100110010111211111121212222121212112221222111211222212111221212112221111222222112111111111111111111111", "positions_angstrom": [[1.966, 1.76, 11.015], [8.25, 1.03, 9.269], [1.932, 5.775, 9.651], [2.651, 1.291, 7.254], [1.721, 0.62, 9.826], [8.32, 6.818, 12.354], [1.918, 8.81, 12.306], [8.625, 1.405, 6.144], [8.655, 9.193, 15.882], [2.862, 2.906, 7.184], [1.826, 6.92, 8.537], [10.411, 3.842, 6.095], [3.74, 10.057, 15.887], [6.499, 3.457, 7.418], [7.624, 4.631, 7.462], [4.256, 3.054, 6.263], [7.015, 5.874, 6.638], [8.949, 10.359, 5.722], [5.743, 6.77, 11.587], [7.37, 8.236, 5.596], [10.163, 0.234, 11.756], [3.783, 0.12, 7.291], [2.735, 4.409, 9.982], [3.461, 9.398, 6.26], [7.127, 7.641, 11.636], [7.291, 8.768, 8.802], [8.755, 1.414, 7.787], [8.07, 4.695, 13.829], [8.974, 5.335, 12.664], [7.72, 3.979, 10.348], [3.5, 1.528, 11.487], [3.844, 9.441, 14.408], [2.096, 7.242, 5.391], [6.136, 8.044, 7.912], [7.091, 1.838, 5.658], [5.549, 3.678, 18.864], [9.135, 4.276, 7.007], [0.604, 6.722, 5.878], [6.324, 7.329, 6.448], [3.176, 3.6, 8.643], [1.766, 3.334, 10.699], [0.533, 9.344, 11.671], [7.614, 2.391, 9.929], [7.843, 4.937, 9.025], [9.776, 2.42, 5.512], [7.574, 7.924, 10.112], [1.547, 8.428, 9.143], [1.421, 3.504, 6.677], [3.222, 7.095, 7.714], [8.953, 4.38, 11.323], [3.409, 7.758, 6.236], [8.639, 8.682, 7.843], [5.224, 5.262, 11.858], [4.869, 7.239, 5.727], [3.071, 9.195, 11.137], [10.0, 7.893, 5.613], [8.78, 8.806, 6.194], [0.741, 1.43, 12.014], [7.026, 10.352, 9.05], [6.419, 4.207, 11.363], [1.128, 6.455, 13.88], [5.107, 4.969, 13.459], [1.858, 7.245, 12.607], [5.224, 0.85, 7.067], [3.758, 9.966, 8.752], [10.489, 5.508, 13.166], [4.156, 7.879, 14.534], [0.204, 5.249, 5.258], [0.657, 6.54, 7.496], [2.432, 9.669, 9.672], [5.748, 2.313, 6.546], [9.309, 0.443, 10.352], [3.554, 2.331, 20.436], [7.014, 4.047, 16.62], [7.829, 2.455, 24.737], [6.268, 5.723, 21.068], [8.419, 10.168, 17.66], [4.716, 3.921, 20.663], [6.832, 7.471, 20.182], [7.51, 1.672, 18.12], [9.93, 8.935, 18.432], [2.579, 5.959, 24.731], [10.355, 8.067, 20.158], [10.27, 2.458, 24.68], [1.24, 0.845, 19.019], [7.831, 5.953, 24.732], [2.572, 9.458, 24.734], [10.224, 7.71, 22.723], [8.975, 7.706, 24.31], [5.136, 7.1, 18.969], [6.388, 9.454, 23.209], [5.179, 2.455, 14.784], [8.976, 0.704, 24.312], [1.12, 6.7, 19.637], [7.501, 4.201, 22.92], [8.743, 7.1, 20.573], [7.09, 8.915, 18.565], [3.722, 0.706, 24.31], [4.974, 0.705, 22.725], [7.504, 0.702, 22.924], [5.896, 5.349, 17.775], [4.975, 7.704, 22.723], [3.722, 7.707, 24.307], [3.725, 4.207, 24.311], [0.046, 0.819, 20.588], [6.477, 9.379, 21.061], [0.913, 9.527, 21.072], [1.139, 5.959, 23.204], [6.724, 0.687, 20.225], [3.418, 5.226, 19.875], [6.389, 5.953, 23.209], [7.502, 7.706, 22.922], [4.974, 4.205, 22.727], [10.226, 0.706, 22.724], [4.974, 10.232, 13.566], [10.271, 5.958, 24.677], [4.059, 5.953, 15.28], [8.708, 0.452, 19.92], [9.805, 4.09, 17.442], [2.252, 7.71, 22.915], [2.254, 0.709, 22.918], [5.234, 0.446, 18.899], [6.388, 2.452, 23.21], [6.595, 3.226, 13.755], [1.136, 9.459, 23.204], [4.275, 4.479, 16.605], [3.204, 0.701, 19.344], [10.266, 9.459, 24.679], [1.139, 2.458, 23.206], [2.577, 2.458, 24.735], [6.492, 10.487, 16.398], [3.235, 9.098, 18.947], [6.436, 2.482, 21.073], [0.64, 2.578, 21.063], [5.013, 9.454, 24.677], [8.976, 4.203, 24.307], [5.019, 2.454, 24.683], [5.021, 5.958, 24.683], [7.824, 9.455, 24.742], [2.253, 4.208, 22.92], [3.259, 1.674, 17.639], [8.627, 2.706, 16.763], [10.225, 4.204, 22.721], [3.045, 7.049, 19.056], [8.835, 6.421, 16.221], [2.4, 9.649, 13.615], [8.738, 4.34, 20.357], [1.07, 9.668, 16.327], [3.96, 4.868, 10.938], [9.729, 1.035, 16.825], [1.783, 3.736, 18.202], [7.52, 10.387, 14.314], [3.14, 6.914, 17.115], [5.146, 8.826, 17.322], [5.336, 2.133, 16.933], [5.819, 6.766, 16.265], [9.274, 0.125, 13.06], [5.289, 0.304, 11.484], [7.525, 6.1, 18.586], [0.463, 7.458, 14.921], [2.244, 5.515, 14.579], [6.846, 9.097, 12.259], [6.639, 1.609, 12.516], [7.892, 2.126, 14.907]]}, "structure_after_r2SCAN": {"cell_angstrom": [10.5, 10.5, 30.0], "elements": "Si Si O O O O Si Si O Si Si Si O O Si O O O O O Si Si Si O Si Si O O Si Si O Si O O O O O Si Si O O O O O O O O O O O Si O Si O O O Si O O O Si O O O O O O O O Si Si O O O O O Hf Hf Hf O O O Hf O O O O O Hf O Hf O Hf O O O O Hf O O Hf O Hf Hf Hf O O Hf Hf O Hf O O O O O Hf O O O O O Hf Hf Hf O Hf O Hf O O O O O O Hf O O O O O Hf O Hf Ra O Ra Ra O O Ra Th O Th Th O O Th O O O O O O", "tags": "11101110100010000010101010011111000100001110011001001010010111100110010111211111121212222121212112221222111211222212111221212112221111222222112111111111111111111111", "positions_angstrom": [[1.822, 1.735, 10.989], [8.205, 1.032, 9.262], [1.888, 5.753, 9.614], [2.651, 1.291, 7.254], [1.65, 0.598, 9.779], [8.089, 6.655, 12.31], [1.766, 8.742, 12.25], [8.625, 1.405, 6.144], [8.342, 8.721, 15.789], [2.862, 2.906, 7.184], [1.826, 6.92, 8.537], [10.411, 3.842, 6.095], [3.507, 9.973, 15.885], [6.499, 3.457, 7.418], [7.624, 4.631, 7.462], [4.256, 3.054, 6.263], [7.015, 5.874, 6.638], [8.949, 10.359, 5.722], [5.541, 6.679, 11.588], [7.37, 8.236, 5.596], [10.041, 0.183, 11.76], [3.783, 0.12, 7.291], [2.612, 4.354, 9.986], [3.461, 9.398, 6.26], [6.939, 7.537, 11.604], [7.291, 8.768, 8.802], [8.755, 1.414, 7.787], [7.915, 4.536, 13.842], [8.764, 5.188, 12.65], [7.578, 3.937, 10.303], [3.348, 1.567, 11.483], [3.629, 9.31, 14.417], [2.096, 7.242, 5.391], [6.136, 8.044, 7.912], [7.091, 1.838, 5.658], [5.149, 3.246, 18.75], [9.135, 4.276, 7.007], [0.604, 6.722, 5.878], [6.324, 7.329, 6.448], [3.176, 3.6, 8.643], [1.555, 3.271, 10.548], [0.411, 9.308, 11.59], [7.492, 2.358, 9.856], [7.843, 4.937, 9.025], [9.776, 2.42, 5.512], [7.458, 7.871, 10.096], [1.536, 8.436, 9.085], [1.421, 3.504, 6.677], [3.222, 7.095, 7.714], [8.772, 4.223, 11.33], [3.409, 7.758, 6.236], [8.639, 8.682, 7.843], [5.087, 5.128, 11.855], [4.869, 7.239, 5.727], [2.964, 9.181, 11.136], [10.0, 7.893, 5.613], [8.78, 8.806, 6.194], [0.625, 1.374, 12.009], [7.026, 10.352, 9.05], [6.195, 4.199, 11.091], [0.956, 6.308, 13.705], [5.019, 4.758, 13.441], [1.661, 7.172, 12.46], [5.224, 0.85, 7.067], [3.758, 9.966, 8.752], [10.3, 5.39, 13.02], [3.936, 7.755, 14.701], [0.204, 5.249, 5.258], [0.657, 6.54, 7.496], [2.401, 9.672, 9.663], [5.748, 2.313, 6.546], [9.255, 0.45, 10.327], [3.089, 1.839, 20.409], [6.63, 3.574, 16.31], [7.251, 1.826, 24.696], [5.759, 5.143, 21.006], [8.011, 9.608, 17.616], [4.306, 3.431, 20.575], [6.378, 6.902, 20.113], [6.995, 1.21, 18.192], [9.474, 8.284, 18.308], [2.001, 5.331, 24.69], [9.9, 7.42, 20.019], [9.692, 1.829, 24.639], [0.787, 0.173, 19.06], [7.253, 5.325, 24.691], [1.994, 8.83, 24.694], [9.646, 7.082, 22.682], [8.397, 7.078, 24.269], [4.724, 6.535, 18.83], [5.81, 8.826, 23.169], [4.904, 2.016, 14.783], [8.398, 0.075, 24.271], [0.691, 6.105, 19.416], [6.924, 3.573, 22.879], [8.272, 6.548, 20.525], [6.62, 8.411, 18.527], [3.144, 0.077, 24.269], [4.396, 0.076, 22.684], [6.926, 0.074, 22.883], [5.57, 4.883, 17.624], [4.397, 7.075, 22.682], [3.144, 7.079, 24.266], [3.147, 3.578, 24.27], [-0.462, 0.158, 20.574], [5.957, 8.79, 20.996], [0.363, 8.852, 21.038], [0.561, 5.331, 23.163], [6.255, 0.094, 20.122], [3.002, 4.747, 19.868], [5.811, 5.325, 23.168], [6.925, 7.077, 22.881], [4.396, 3.576, 22.686], [9.648, 0.077, 22.683], [4.775, 10.018, 13.533], [9.693, 5.33, 24.636], [3.751, 5.65, 15.222], [8.245, -0.207, 19.84], [9.286, 3.559, 17.658], [1.674, 7.081, 22.875], [1.676, 0.08, 22.877], [4.739, -0.076, 18.801], [5.81, 1.823, 23.169], [6.412, 3.078, 14.166], [0.558, 8.831, 23.164], [3.961, 4.097, 16.411], [2.756, 0.178, 19.356], [9.689, 8.831, 24.638], [0.561, 1.829, 23.166], [1.999, 1.83, 24.695], [6.21, 10.034, 16.354], [2.81, 8.559, 18.865], [5.928, 1.857, 21.01], [0.076, 1.955, 21.015], [4.435, 8.826, 24.636], [8.398, 3.574, 24.266], [4.441, 1.826, 24.643], [4.443, 5.33, 24.642], [7.246, 8.826, 24.702], [1.675, 3.579, 22.879], [2.716, 1.246, 17.709], [8.18, 2.205, 16.895], [9.647, 3.575, 22.68], [2.637, 6.528, 18.925], [8.734, 6.033, 16.24], [2.193, 9.505, 13.62], [8.109, 3.703, 20.361], [0.794, 9.363, 16.36], [3.729, 4.761, 11.059], [9.272, 0.539, 16.893], [1.13, 3.15, 18.732], [7.381, 10.097, 14.33], [2.793, 6.523, 16.969], [4.753, 8.348, 17.203], [4.736, 1.642, 16.893], [5.533, 6.367, 16.194], [9.109, 0.003, 13.016], [5.18, 0.368, 11.565], [7.148, 5.575, 18.515], [0.334, 7.22, 14.843], [2.108, 5.309, 14.215], [6.696, 9.002, 12.221], [6.455, 1.645, 12.611], [7.789, 1.768, 14.918]]}, "run_times": ["melt and quench of 2 cells with the learned potential PET-MAD, 64 runs (164 atoms): 2,146 to 8,077 s each on 4 vCPUs (AMD EPYC, Intel Xeon).", "r²SCAN relaxation, 128 runs (164 atoms): 296 to 2,464 s each on 16 vCPUs (AMD EPYC, Intel Xeon).", "HSE06 single point, 4 runs (164 atoms): 992 to 1,272 s each on 16 vCPUs (Intel Xeon)."]}